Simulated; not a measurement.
{"step": "SiHI3* → SiI3* + H*", "face": "ZrSi₂(021)", "about": "Part of a network of reactions for the thermal atomic layer deposition of ZrSi2 on itself. The slab was cut from the crystal at rev-vdW-DF2's lattice (a = 3.698, b = 14.789, c = 3.674 Å), and is 8.9 Å thick, with its lowest 56% of atoms held and Si outermost. In rev-vdW-DF2 it had the lowest surface energy, by only 2.8%, of 36 endings of 9 low-index faces that aren't polar, each in its smallest cell, at chemical potentials midway between those of the film's equilibria with its two neighbouring solids. In rev-vdW-DF2's tests of this slab with Cl, CO and an adatom, a finer k-mesh than the energies' moved an energy of adsorption by up to 0.02 eV (1.3%), a wider cell (where the site was the same) by 0.03 eV (2.3%), and more held layers by 0.10 eV (7.1%), where the percentages are of those energies' mean size. By rev-vdW-DF2's static energies this ending would take up more Si even at the film's Si-poor limit, so a lone fragment here binds to a face that would probably be partly covered.", "method": "Plane-wave PAW DFT in our DFT code. rev-vdW-DF2 made the structures and vibrations, from starts that learned potentials proposed, and r²SCAN+rVV10, optB88-vdW and RPBE are single points on those structures. optB88-vdW is close kin to rev-vdW-DF2, so their agreement shows little, and RPBE has no dispersion, so it binds large fragments too weakly. A star marks what is adsorbed. Each fragment is alone in its cell on a clean face, where a film that grows is crowded and rough. Energies are electronic, with no zero-point energy unless they say so. The slab is Zr18Si36, with its lowest 30 atoms held, in a cell of 0.92 nm² by 25 Å, with a dipole correction. Its k-mesh is 2×2 shifted for structures and 3×3 for energies, which are extrapolated from a Gaussian smearing of 0.2 eV. Each energy had a search for lower electronic states. rev-vdW-DF2's also tested for a magnet, and the other methods have spin only where it found one. Wavenumbers are with the slab held still, so by the reduced mass the stretch of a bond to one of its atoms is too low, by up to about half where that atom is much the lighter. Reactants and products are each at their lowest found, and apart, from runs that aren't among those timed here. For a metal complex that any cycle doses, a whole silane, H2, O2, O3 and N2O, that is only among the forms in which it lands from the gas. Free molecules and solids were relaxed in rev-vdW-DF2 too, in cells and meshes of their own, and each method has one cutoff for them and the slab. Atoms count as bonded within 1.22 times the sum of their covalent radii plus 0.1 Å, and hollows of different stacking aren't told apart.", "search": "The learned potential PET-MAD began 18 scans and 40 guesses with the bonds half made, and refined the lowest. Another learned potential climbed from 32 copies of the lowest tops. DFT tried 2 of the lowest paths, and a lower one may exist. Moves between sites and conformers are taken to be faster than the step. One calculator jumped between all these structures, which is the likely cause of any warning on its trajectory's energy.", "known_errors": ["Against 15 barriers of small molecules on Ru, Rh, Ir and NiAl, derived from measurements (three are those of functionals that match molecular beams, one of them RPBE), the mean absolute error was 0.41 eV (46% of the mean size) in rev-vdW-DF2, 0.50 (55%) in r²SCAN+rVV10, 0.35 (39%) in optB88-vdW and 0.16 (18%) in RPBE. On average rev-vdW-DF2 put the 7 from the gas 0.56 eV (77%) too low, the 5 splittings on the surface 0.29 eV (31%) too low and the 3 recombinations 0.28 eV (22%) too high. In rev-vdW-DF2, 29 differences between them of over 0.2 eV (0.87 on average) were 58% off, and 86% had the right sign. So rev-vdW-DF2 missed our pass mark (0.2 eV and 25%, with differences under 50% off and 85% right in sign). RPBE met it. Trends between faces are barely tested. No measured case had a halogen, a precursor or a large ligand, or was on Mo or a silicide.", "A random 162 steps were searched again on PET-MAD alone, about three times as hard and from another seed. In rev-vdW-DF2 its top was over 0.1 eV lower (about 14% of a typical barrier) in 24, and that much higher in 11. Only 10 of the lower ones were converged saddles that lead to the products, and those were at most 0.5 eV lower.", "As a test of the program alone, VASP made r²SCAN+rVV10 single points on the same structures for 1099 steps of smaller fragments without spin. Its barriers differed from our DFT code's by a mean 0.004 eV (0.6% of their mean size), and by at most 0.03."], "outcome": "On the lowest proposed path DFT couldn't converge this step's saddle, so the barrier is only an estimate, which may be too high or too low. The top is no stationary point: DFT relaxed it with its reacting coordinates held where PET-MAD's path was highest, and with springs on any other bond within the adsorbate that was about to part. Its distances from the slab were held too, as a first relaxation slid away from that point or was otherwise unsound. ", "reaction_energy_eV": {"rev-vdW-DF2": -1.3, "r²SCAN+rVV10": -1.49, "optB88-vdW": -1.25, "RPBE": -1.31, "range": "0.24 eV, 18% of their mean size (0.24 eV without RPBE)", "signs": "agree"}, "in_rev-vdW-DF2": {"apart": {"SiHI3*": "I to 1 Zr (×3)", "H*": "H to 1 Si and 1 Zr", "SiI3*": "Si to 1 Si; I to 1 Zr (×2)"}, "at_the_top": {"bonds_to_the_slab_Å": {"H3–Zr(s)": [2.26], "I5–Zr(s)": [3.24]}, "own_bonds_Å": {"I1–Si2": 2.47, "Si2–H3": 1.5, "Si2–I4": 2.46, "Si2–I5": 2.54}, "bader_charge_e": -0.13, "bader_charges_e": {"I1": -0.41, "Si2": 1.73, "H3": -0.65, "I4": -0.42, "I5": -0.37}, "work_function_eV": {"clean": 4.95, "with_it": 4.55}, "d_band_centre_of_the_bonded_atoms_when_clean_eV": 1.31, "largest_move_of_a_slab_atom_Å": 0.24, "wavenumbers_cm-1": "12i 10 17 27 33 40 68 74 87 218 335 373 424 619 2046", "structure_Å": "I1 0.00 0.00 3.61; Si2 1.75 -1.33 2.49; H3 2.08 -0.65 1.20; I4 3.88 -1.45 3.72; I5 1.00 -3.71 2.06; Zr(s) 1.96 -0.65 -1.06; Zr(s) -0.06 -3.72 -1.00"}}, "notes": ["SiHI3* is taken as it lands from the gas, with no full bond from its Si to the slab. A form with one may be much lower, and may be the one in which it lands on another face.", "In RPBE the reactant lies above the free molecule at this structure, so that method's rates here mean little.", "In RPBE the top lies below the reactants or the products, so the barrier is only the rise to the higher of those."], "run_times": ["a search for a fragment's poses with the learned potential PET-MAD (59 atoms): 318 s on 16 vCPUs (AMD EPYC).", "a search for a step's saddles with the learned potential PET-MAD (59 atoms): 1,271 s on 16 vCPUs (Intel Xeon).", "rev-vdW-DF2 search for a saddle and its ends in our DFT code, with the learned potential PET-MAD choosing the steps, 2 runs (59 atoms): 199 to 628 s each on 16 vCPUs (AMD EPYC, Intel Xeon).", "rev-vdW-DF2 relaxation of a slab in our DFT code (54 atoms): 18 s on 16 vCPUs (AMD EPYC).", "rev-vdW-DF2 single point on a slab in our DFT code, with a search for lower electronic states, 3 runs (54 to 59 atoms): 11 to 181 s each on 16 vCPUs (AMD EPYC, Intel Xeon).", "r²SCAN+rVV10 single point on a slab in our DFT code, with a search for lower electronic states, 2 runs (54 to 59 atoms): 71 to 105 s each on 16 vCPUs (AMD EPYC, Intel Xeon).", "optB88-vdW single point on a slab in our DFT code, with a search for lower electronic states, 2 runs (54 to 59 atoms): 25 to 50 s each on 16 vCPUs (AMD EPYC, Intel Xeon).", "RPBE single point on a slab in our DFT code, with a search for lower electronic states, 2 runs (54 to 59 atoms): 16 to 87 s each on 16 vCPUs (AMD EPYC, Intel Xeon).", "searches for saddles and their ends with a learned potential, and not DFT (59 atoms): 16 s on one shared H100.", "rev-vdW-DF2 relaxation of a held top in our DFT code, with the learned potential PET-MAD choosing the steps (59 atoms): 109 s on 16 vCPUs (Intel Xeon).", "rev-vdW-DF2 force constants of an adsorbate by finite differences in our DFT code (59 atoms): 434 s on 16 vCPUs (Intel Xeon)."]}